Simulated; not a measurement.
{"formula": "La3Se4", "space_group": "I-43d", "property": "relaxed structure and ground state", "method": {"name": "MS2", "program": "VASP 6.6.1", "in_general": "The crystal is relaxed with density functional theory in VASP, a plane-wave PAW code, using MS2, a meta-GGA functional, with spin. DFT starts from a learned potential's guess (PET-MAD or PET-OMat) where that lies near the starting structure, and from the starting structure too where the guess goes far. A few collinear magnetic orders are tried wherever a moment survives, and the relaxation keeps the starting symmetry unless such an order lowers it. All this is at 0 K, for perfectly ordered crystals, without zero-point energy, spin–orbit coupling, a Hubbard U or long-range dispersion forces. VASP gives the energies, forces and stresses, and our own optimiser moves the atoms and the cell, with the stress corrected for the finite cutoff. In our tests, runs on one structure settled in states up to 0.17 eV per atom apart, and volumes were up to 8% too small."}, "values": {"volume_Å3_per_atom": 26.24, "density_g_per_cm3": 6.62, "formation_energy_eV_per_atom": -2.132, "band_gap_eV": 0.0, "magnetic_order": "none"}, "structure": {"cell": {"a": 9.023}, "sites": [["La", "12a", 0.375, 0, 0.25], ["Se", "16c", 0.0761, 0.0761, 0.0761]], "relaxed_in": "MS2", "starting_structure": "a measured one from the Crystallography Open Database", "before_relaxation": {"space_group": "I-43d", "cell": {"a": 9.06}, "sites": [["La", "12a", 0.375, 0, 0.25], ["Se", "16c", 0.075, 0.075, 0.075]]}}, "measured": ["Measured at an unlisted temperature: a = 9.060 Å (Solid Compound of Transition Elements, Int. Conference Stuttgart 1979, page 114, 1973; COD 1537932). The relaxed volume is 1.2% smaller. In the measured cell, the relaxed fractional coordinates put every atom within 0.02 Å of its measured place."], "notes_on_the_results": {"notes": ["Relaxed La₃Se₄: space group I-43d, 14 atoms in the primitive cell, 26.24 Å³ per atom, 6.62 g/cm³", "Neighbours: La has 8 Se (4 at 3.05 and 4 at 3.19 Å). Se has 6 La (3 at 3.05 and 3 at 3.19 Å).", "Formation energy: −2.132 eV per atom, from double hcp La (space group P6_3/mmc) and trigonal Se (space group P3_121).", "Magnetism: no moments.", "This is the lowest state found from two collinear starts. On the structure relaxed from parallel spins, rougher runs with fewer k-points give the states these energies in meV per La: parallel, −3.5; no moments, 0. With each relaxed and with the full k-points, none of them keeps its moments.", "Band gap (MS2): none, so it is a metal. The density of states at the Fermi level, averaged over about 0.1 eV, is 0.93 per eV per atom."]}, "run_times": {"this_calculation": ["VASP, MS2 single point, 6 runs (14 atoms): from 4.2 min (4×4×4 k-mesh, light settings) to 19 min (5×5×5 k-mesh, spin-polarised) on 4 vCPUs (AMD EPYC), summing to 66 min.", "The learned potential PET-OMat, finite-difference Hessian to precondition DFT's relaxation (14 atoms): 7 s on 4 vCPUs (Intel Xeon).", "VASP, MS2 relaxation (14 atoms, 4×4×4 k-mesh, 3 steps): 3.4 min on 16 vCPUs (AMD EPYC).", "VASP, MS2 single point with band energies (14 atoms, 5×5×5 k-mesh, bands at 32 k-points): 3.9 min on 16 vCPUs (Intel Xeon).", "Together these used 6.3 vCPU-hours."]}}